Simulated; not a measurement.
{"material": "amorphous As₂₇Ge₁₈Se₅₅", "family": "infrared chalcogenide glasses", "design": {"base": "Se", "second": "Ge", "second_percent": 18, "third": "As", "third_percent": 27, "fourth": null, "fourth_percent": 0}, "nominal_atomic_percent": {"As": 27.0, "Ge": 18.0, "Se": 55.0}, "method": "One cell of this glass, which learned potentials quenched from the melt and DFT then relaxed. One cell's values scatter about the glass's. The melts were cooled under a load, which was chosen to bring six trial glasses near their measured densities. So fast a quench leaves more disorder than a real glass has, and the composition may really crystallise or unmix. VASP then calculated the cells in r²SCAN+rVV10 at one k-point, without spin. A cell counts as relaxed if no force is over 0.15 eV/Å. A learned potential proposes how the ions follow a strain or a field, and directions in which it slides are pinned. That can leave one cell's modulus a fifth too high. The moduli are Voigt's averages, an upper bound. Neighbours are counted within 0.4 Å of the sum of their covalent radii but not across four-membered rings, and their means are over the atoms. The mean bond length averages each kind of bond's median. The formation energy is from the elements' crystals and molecules, whose runs had their own cutoff and k-meshes, with no correction. The electrons' responses are plain r²SCAN's. The spectrum is of independent electrons on a finer mesh, with the empty bands raised by HSE06's shift. Tauc's line is fitted where α is 100,000 to 400,000 per cm. The index is at 1550 nm, from that spectrum alone. The index leaves out the defects' absorption, below the Tauc gap or under 0.25 eV in r²SCAN. A nearly gapless cell's index can be a fifth from the others'.", "check_against_measurements": {"summary": "Against measurements on chalcogenide films and glasses, this method's mean error, and its root-mean-square error in a change, were: density 3% low and 4% (32 cases, and 1 with no value); Young's modulus 14% low and 20% (32 cases); index 7% high and 11% (18 cases); dielectric constant κ 4% high and 24% (8 cases, and 2 with no value); Tauc gap 22% low and 29% (27 cases). Over amorphous materials of all sorts, they were 1% high and 2% for 50 bond lengths, and 1% high and 13% for 53 coordination numbers. Between like materials the Tauc gap did no better than predicting no change. There were too few cases to judge dielectric constant κ. No formation energy or thermal conductivity was compared.", "properties": {"density": {"bar": "met", "least_change_taken_as_resolved": "10%"}, "Young's modulus": {"bar": "missed, with an error in a change of 20%, against a bar of 13% and 44% for predicting no change", "least_change_taken_as_resolved": "22%"}, "refractive index": {"bar": "missed, with an error in a change of 11%, against a bar of 3.5% and 22% for predicting no change", "least_change_taken_as_resolved": "13%"}, "mean bond length": {"bar": "missed, with an error in a change of 2.7% among films, against a bar of 2% and 22% for predicting no change", "least_change_taken_as_resolved": "4%"}, "mean coordination number": {"bar": "missed, with an error in a change of 13% (15% among films), against a bar of 10% and 69% for predicting no change", "least_change_taken_as_resolved": "17%"}}, "failed": {"Tauc gap, between like materials": "an error in a change of 29%, against a bar of 9% and 24% for predicting no change"}}, "atoms_in_the_cell": {"As": 26, "Ge": 18, "Se": 54}, "density_g_per_cm3": 4.319, "youngs_modulus_gpa": 16.083, "mean_coordination": 2.633, "mean_bond_length_angstrom": 2.413, "formation_energy_ev_per_atom": -0.112, "static_dielectric_constant": 9.963, "refractive_index": 2.738, "tauc_gap_ev": 1.478, "bulk_modulus_gpa": 12.836, "shear_modulus_gpa": 6.228, "electronic_dielectric_constant": 7.048, "hse06_gap_between_levels_at_gamma_ev": 1.566, "failures": [], "structure_from_the_learned_potential": {"cubic_cell_side_angstrom": 14.213, "positions_angstrom": {"As": [[7.016, 3.758, 7.878], [4.741, 3.774, 6.938], [1.351, 10.199, 5.267], [6.73, 4.24, 3.819], [5.268, 2.284, 3.478], [3.802, 12.647, 6.642], [8.859, 7.345, 11.933], [5.434, 1.638, 5.811], [10.977, 1.894, 2.777], [8.003, 10.667, 2.839], [7.834, 5.739, 10.32], [0.439, 9.927, 11.452], [12.186, 13.208, 12.455], [10.22, 14.21, 13.593], [0.438, 4.191, 8.985], [6.274, 8.309, 8.607], [12.703, 11.513, 14.185], [0.513, 5.263, 2.233], [7.274, 13.18, 7.222], [0.617, 2.778, 10.992], [13.72, 3.892, 4.03], [0.783, 12.413, 13.669], [8.044, 8.425, 1.763], [3.065, 3.205, 4.072], [7.658, 3.474, 11.403], [2.66, 4.038, 1.782]], "Ge": [[8.182, 12.519, 10.461], [1.503, 6.222, 11.279], [13.818, 11.726, 7.583], [9.268, 6.671, 8.538], [10.629, 13.231, 7.777], [4.322, 12.956, 10.612], [11.906, 6.206, 6.122], [7.132, 4.333, 0.452], [2.728, 0.312, 2.024], [0.277, 8.002, 4.618], [2.187, 9.212, 13.117], [8.489, 10.25, 13.372], [10.858, 8.79, 4.01], [3.351, 7.979, 1.723], [3.54, 10.533, 7.963], [3.757, 11.441, 1.5], [13.77, 0.935, 8.415], [9.817, 2.909, 0.861]], "Se": [[9.269, 12.817, 5.897], [9.06, 7.302, 3.565], [6.348, 2.37, 9.748], [5.616, 6.176, 9.644], [5.908, 12.06, 5.596], [12.149, 0.516, 6.739], [13.176, 2.585, 2.066], [7.542, 11.213, 8.625], [5.851, 4.398, 12.687], [4.874, 13.519, 1.78], [9.355, 5.193, 0.392], [13.765, 11.796, 5.187], [0.035, 6.367, 6.395], [4.416, 8.488, 7.067], [1.13, 9.739, 7.676], [11.29, 8.514, 6.322], [9.818, 11.291, 11.714], [1.12, 2.453, 7.476], [0.093, 4.634, 12.431], [2.385, 2.051, 0.449], [2.064, 1.014, 4.172], [4.224, 9.886, 3.163], [10.79, 13.974, 1.754], [10.054, 8.324, 10.039], [1.205, 9.012, 1.017], [10.373, 10.96, 3.265], [4.112, 10.614, 13.511], [1.468, 12.4, 1.858], [7.6, 11.784, 0.754], [6.421, 13.308, 11.812], [7.581, 2.059, 0.985], [2.074, 6.702, 3.611], [5.284, 5.438, 5.318], [3.923, 10.568, 10.272], [7.758, 2.169, 6.211], [9.505, 0.12, 9.579], [2.765, 14.052, 11.826], [9.972, 8.826, 0.336], [0.09, 7.875, 10.296], [12.663, 1.88, 10.277], [4.463, 14.05, 8.456], [3.252, 7.148, 12.54], [10.821, 5.018, 7.868], [2.589, 5.153, 9.464], [7.792, 7.531, 6.909], [11.544, 5.002, 4.104], [0.833, 13.195, 8.949], [12.787, 9.502, 12.902], [10.929, 2.217, 13.113], [11.714, 11.246, 8.574], [6.953, 8.782, 12.277], [5.859, 5.563, 1.987], [13.915, 0.304, 13.547], [12.892, 8.281, 2.867]]}}, "structure_relaxed_by_dft": {"cubic_cell_side_angstrom": 14.246, "positions_angstrom": {"As": [[6.904, 4.053, 7.958], [4.685, 4.162, 6.901], [1.059, 10.189, 5.064], [6.869, 4.312, 3.874], [5.355, 2.373, 3.589], [3.638, 12.722, 6.668], [8.689, 7.167, 12.395], [5.416, 1.907, 5.983], [11.058, 1.704, 2.728], [8.049, 10.789, 2.858], [7.783, 5.805, 10.458], [0.508, 9.973, 11.453], [12.259, 13.215, 12.314], [10.245, 14.192, 13.433], [0.48, 4.003, 8.949], [6.66, 8.649, 8.827], [12.766, 11.544, 14.087], [0.475, 5.238, 2.226], [7.1, 13.541, 7.161], [0.622, 2.737, 11.046], [13.757, 3.807, 4.044], [0.859, 12.46, 13.612], [8.011, 8.553, 1.78], [3.129, 3.326, 4.052], [7.533, 3.488, 11.379], [2.654, 4.058, 1.736]], "Ge": [[8.155, 12.655, 10.374], [1.457, 6.238, 11.206], [13.477, 10.969, 8.089], [9.575, 6.647, 8.98], [10.466, 13.54, 7.673], [4.271, 12.864, 10.61], [11.955, 6.018, 6.179], [7.257, 4.315, 0.523], [2.782, 0.289, 2.067], [0.041, 7.911, 4.657], [2.185, 9.157, 13.147], [8.529, 10.392, 13.323], [10.887, 8.754, 3.955], [3.28, 7.984, 1.756], [3.729, 10.488, 7.761], [3.735, 11.428, 1.523], [13.805, 0.694, 8.423], [9.919, 2.796, 0.85]], "Se": [[9.058, 13.372, 5.753], [8.972, 7.386, 3.6], [5.993, 2.685, 9.763], [5.702, 6.465, 9.6], [5.742, 12.566, 5.441], [12.107, 0.733, 6.755], [13.279, 2.402, 2.09], [7.391, 11.494, 8.472], [5.915, 4.482, 12.837], [4.9, 13.492, 1.755], [9.506, 5.122, 0.609], [13.449, 11.515, 5.628], [0.052, 6.076, 6.359], [5.27, 8.858, 6.913], [1.789, 9.212, 7.142], [11.626, 8.422, 6.206], [9.808, 11.294, 11.531], [1.31, 2.149, 7.639], [14.12, 4.731, 12.232], [2.517, 2.042, 0.47], [2.193, 1.119, 4.212], [4.225, 9.889, 3.201], [10.844, 13.884, 1.591], [10.55, 7.677, 10.899], [1.138, 9.021, 0.999], [10.415, 10.998, 3.412], [4.076, 10.613, 13.549], [1.481, 12.42, 1.865], [7.676, 11.891, 0.74], [6.378, 13.271, 11.793], [7.655, 2.018, 0.987], [1.982, 6.693, 3.605], [5.501, 5.707, 5.274], [3.842, 10.517, 10.144], [7.749, 2.492, 6.31], [9.292, 0.354, 9.528], [2.828, 14.016, 11.933], [9.962, 8.928, 0.325], [0.344, 8.035, 10.098], [12.743, 1.845, 10.253], [4.251, 14.079, 8.522], [3.175, 7.039, 12.615], [10.904, 4.939, 8.031], [2.581, 5.125, 9.433], [8.449, 7.902, 7.356], [11.493, 4.747, 4.221], [0.524, 12.896, 8.985], [12.853, 9.493, 12.851], [10.96, 2.195, 13.073], [11.095, 11.444, 8.456], [6.968, 8.88, 12.309], [5.892, 5.534, 1.974], [13.942, 0.294, 13.481], [12.786, 8.004, 2.752]]}}, "run_times": ["melt and quench on a learned NEP in LAMMPS, and an anneal on PET-MAD-S 1.6, 6 runs (98 to 102 atoms): 1,129 to 1,376 s each on 4 vCPUs (AMD EPYC).", "r²SCAN+rVV10 relaxation in VASP, 6 runs (98 to 102 atoms): 308 to 1,547 s each on 16 vCPUs (AMD EPYC, Intel Xeon).", "r²SCAN response to a field in VASP, 4 runs (98 to 102 atoms): 961 to 1,937 s each on 16 vCPUs (AMD EPYC, Intel Xeon).", "r²SCAN+rVV10 force constants in VASP, 4 runs (98 to 102 atoms): 464 to 714 s each on 16 vCPUs (AMD EPYC, Intel Xeon).", "r²SCAN+rVV10 elastic constants in VASP, 6 runs (98 to 102 atoms): 746 to 1,053 s each on 16 vCPUs (AMD EPYC, Intel Xeon).", "HSE06 levels in VASP, 4 runs (98 to 102 atoms): 167 to 250 s each on 16 vCPUs (AMD EPYC, Intel Xeon).", "r²SCAN optical spectrum in VASP, 4 runs (98 to 102 atoms): 385 to 699 s each on 16 vCPUs (AMD EPYC, Intel Xeon)."]}